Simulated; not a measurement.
{"formula": "CoAs3", "space_group": "Im-3", "property": "effective masses", "method": {"name": "r²SCAN without spin–orbit coupling or phonons, as the bare bands' conductivity masses, averaged over each edge's carriers at 300 K", "program": "The DFT code and BoltzTraP2 26.3.1", "known_error": "We have no test on the edges of a gap that may lie between d levels, whose masses depend strongly on the functional."}, "notes": ["The distance to the next band is the least at one k-point, among the states within 0.1 eV of the edge.", "A density-of-states mass gives the effective density of states at 300 K, and can lie under the conductivity mass where a band isn't parabolic."], "caution": "Some of these results are doubtful; see the notes after them.", "structure": {"cell": {"a": 8.2}, "sites": [["Co", "8c", 0.25, 0.25, 0.25], ["As", "24g", 0, 0.1507, 0.3417]], "relaxed_in": "r²SCAN", "starting_structure": "a measured one from the Crystallography Open Database"}, "values": {"electron_mass_mₑ": 1.1, "electron_density_of_states_mass_mₑ": 3.5, "effective_density_of_conduction_states_at_300_K_per_cm3": 1.6e+20, "conduction_bottom_at": "Γ", "distance_to_the_next_conduction_band_eV": 0.0, "hole_mass_mₑ": 0.08, "hole_density_of_states_mass_mₑ": 0.064, "effective_density_of_valence_states_at_300_K_per_cm3": 4.1e+17, "valence_top_at": "Γ", "distance_to_the_next_valence_band_eV": 1.14}, "ground_state": {"method": "r²SCAN", "program": "dft", "energy_above_hull_meV_per_atom": 0, "magnetic_order": "none"}, "notes_on_the_results": {"notes": ["Three bands meet at the conduction bottom.", "HSE06 puts the conduction bottom at H, so the electrons' masses may differ from these.", "The gap of these bands, 0.18 eV, is well under HSE06's with spin–orbit coupling, 0.57, but HSE06 can overstate the gaps of such compounds, so either may be the nearer.", "The remaining notes are on the crystal's structure and ground state.", "In r²SCAN, a gap as narrow as this crystal's is often half the real one, or less."]}, "run_times": {"this_property": ["r²SCAN single point with band energies (16 atoms, 5×5×5 k-mesh, bands at 18 k-points): 28 s on 4 vCPUs (Intel Xeon).", "r²SCAN single point with band energies, 5 runs (16 atoms, 5×5×5 k-mesh): from 14 s (bands at 104 k-points) to 24 s (bands at 320 k-points) on 16 vCPUs (AMD EPYC), summing to 93 s.", "BoltzTraP2, band interpolation and Boltzmann transport (16 atoms, 7 bands, 553 irreducible k-points): 12 s on 4 vCPUs (AMD EPYC).", "Together these used 27 vCPU-minutes."]}}